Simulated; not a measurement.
{"formula": "Y2Co(SO4)2(TeO3)2", "space_group": "P-1", "property": "electronic permittivity and Born charges", "method": {"name": "HSE06 perturbation theory, with the ions held, on the structure from r²SCAN+U (U = 2.3 eV on Co), in its magnetic order", "program": "dft", "known_error": "In our tests of HSE06 on 15 magnetic insulators, beside four in which it gave no value or didn't finish, the electronic permittivity was typically 6% from the measured one, and no crystal's mean error was much over 10%, except in two compounds of Eu, whose values were 20 and 51% too high."}, "notes": ["The indices and the reflectance, at normal incidence, hold well below the gap and above the vibrations, and the polarisability is by Clausius and Mossotti's relation. A single permittivity is a mean over directions, and the single index and the reflectance follow from the mean electronic permittivity. The principal indices are listed lowest first, and the birefringence is their spread.", "Tensors have x along a and y in the plane of a and b, and a Born tensor is that of the atom at its site's listed position, with a row for each direction of the field. An element's sites are numbered in the structure's order.", "The structure's stability wasn't tested in HSE06.", "The values leave out spin–orbit coupling.", "The remaining notes are on the crystal's structure and ground state.", "In our tests on oxides, the gap in r²SCAN with a U missed measured ones by 0.5 eV on average, and was about as often too wide as too narrow.", "r²SCAN+U can choose the wrong magnetic order, or give one to a crystal that really has none."], "caution": "The crystal's structure or ground state is in some doubt; see the notes after the results.", "structure": {"cell": {"a": 5.264, "b": 7.811, "c": 8.091, "alpha": 64.54, "beta": 72.82, "gamma": 85.86}, "sites": [["Y", "2i", 0.0813, 0.2517, 0.5181], ["Co", "1a", 0, 0, 0], ["Te", "2i", 0.5156, 0.2731, 0.8386], ["S", "2i", 0.2332, 0.7548, 0.7488], ["O", "2i", 0.0929, 0.5943, 0.7552], ["O", "2i", 0.1301, 0.7748, 0.929], ["O", "2i", 0.1796, 0.9254, 0.5859], ["O", "2i", 0.2498, 0.5612, 0.3963], ["O", "2i", 0.2526, 0.9228, 0.169], ["O", "2i", 0.276, 0.1942, 0.7491], ["O", "2i", 0.4789, 0.2711, 0.2865]], "relaxed_in": "r²SCAN+U (U = 2.3 eV on Co)", "starting_structure": "a calculated one from the Materials Cloud three-dimensional crystals database, as copied in the data set Massive Atomic Diversity"}, "values": {"electronic_permittivity": 3.17, "refractive_index": 1.78, "principal_refractive_indices": [1.724, 1.793, 1.825], "birefringence": 0.101, "reflectance_below_the_gap": 0.079, "electronic_polarisability_Å3_per_formula_unit": 28.7, "electronic_permittivity_tensor": [[3.33, 0.02, -0.01], [0.02, 3.07, -0.12], [-0.01, -0.12, 3.12]], "born_charges_e": [{"site": "Y", "mean": 4.06, "tensor": [[4.33, -0.1, 0.1], [0.16, 3.8, 0.27], [-0.05, -0.11, 4.06]]}, {"site": "Co", "mean": 2.24, "tensor": [[2.47, -0.06, -0.25], [-0.3, 2.12, -0.35], [-0.08, 0.19, 2.14]]}, {"site": "Te", "mean": 3.38, "tensor": [[3.99, 0.16, -0.08], [0.21, 3.01, -0.7], [0.05, -0.71, 3.16]]}, {"site": "S", "mean": 3.84, "tensor": [[3.73, -0.01, 0.3], [-0.32, 3.89, 0.53], [0, 0.6, 3.88]]}, {"site": "O1", "mean": -1.57, "tensor": [[-1.62, -0.38, -0.37], [-0.46, -1.87, -0.08], [-0.32, -0.11, -1.23]]}, {"site": "O2", "mean": -1.71, "tensor": [[-1.23, 0.05, -0.12], [0.11, -1.76, -0.97], [-0.04, -0.96, -2.12]]}, {"site": "O3", "mean": -1.71, "tensor": [[-1.38, 0.15, -0.59], [0.24, -2.02, 0.41], [-0.56, 0.38, -1.72]]}, {"site": "O4", "mean": -1.94, "tensor": [[-1.63, 0.08, 0.83], [-0.38, -1.96, 0.87], [0.87, 0.47, -2.22]]}, {"site": "O5", "mean": -1.81, "tensor": [[-2.07, 0.63, 0.28], [0.45, -1.63, 0.19], [-0.11, 0.6, -1.73]]}, {"site": "O6", "mean": -1.96, "tensor": [[-2.84, -1.02, -0.79], [-0.48, -1.23, -0.06], [-0.37, -0.04, -1.8]]}, {"site": "O7", "mean": -1.71, "tensor": [[-2.51, 0.47, 0.56], [0.61, -1.3, -0.29], [0.57, -0.23, -1.34]]}]}, "ground_state": {"method": "r²SCAN+U", "program": "dft", "energy_above_hull_meV_per_atom": 0, "magnetic_order": "ferromagnetic", "kind_of_order_is_decided_in_this_method": false}, "notes_on_the_results": {"notes": ["The remaining notes are on the crystal's structure and ground state.", "The magnetic order is undecided, since the lowest states are too close to rank with confidence."]}, "run_times": {"this_property": ["HSE06 single point (21 atoms, 12 k-points, spin-polarised): 3.9 min on 16 vCPUs (AMD EPYC).", "HSE06 DFPT permittivity and Born charges with their ground state (21 atoms, 12 k-points, spin-polarised): 15 min on 16 vCPUs (AMD EPYC).", "Together these used 4.9 vCPU-hours."]}}